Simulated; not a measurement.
{"formula": "HfCoNiSn", "space_group": "F-43m", "property": "relaxed structure and formation energy", "method": {"name": "r²SCAN", "program": "dft", "known_error": "On magnetic metals in our tests, it missed measured formation enthalpies by 0.08 eV per atom and volumes by 2% on average. Its competing phases and elements may have used any of our builds. Put on one zero, their energies agreed within 0.13 meV per atom in nine of ten, but about one magnetic run in fifty ended in another state."}, "notes": ["A learned potential took the relaxation's first steps, and DFT finished it. No distortion of lower symmetry was looked for, except any that an order of spins or orbitals brings, so the crystal may be unstable against one.", "The values with spin–orbit coupling rest on a further run, with no atom moved and the spins started along c. All the others leave it out.", "The hull is built from a list of measured and predicted phases of these elements, in the same method. Most of those were relaxed by a learned potential and then loosely by DFT, which in a few left the potential's cell as it was.", "In our tests the cohesive energies of 22 transition metals missed by 0.4 eV per atom on average, and a compound carries its elements' errors in proportion.", "The states at the Fermi level are averaged over about 0.1 eV.", "Our list of phases has no other structure of this formula, so none was compared.", "r²SCAN puts the magnetic metals Cr, Fe and Co too low in energy beside many of their compounds, so one that has been made can seem unstable, most of all where that element is among its competing phases. In our tests, the formation energies of CoSb, Co₂P, Zr₂Co, HfCo₂, FeGe, FeSi and Cr₃Si lay about 0.1 to 0.2 eV per atom above measured ones, but those of Pt's alloys with Cr or Fe (CrPt₃, FePt, FePt₃ and Fe₃Pt) lay about as far below. r²SCAN puts grey tin, the reference for Sn, about 0.1 eV per atom too far below white tin, the metal (against the real difference in Mehl et al., arXiv:2010.07168). So a metal's formation energy can be about 0.1 eV too high for each Sn atom, as our fit to measured intermetallics also finds, with a wide scatter. That changes its energy above the hull only where elemental Sn is a competing phase.", "r²SCAN can give a metal moments that are too large, or that the real one lacks, and can choose the wrong order."], "caution": "Some of these results are doubtful; see the notes after them.", "structure": {"cell": {"a": 6.244}, "sites": [["Hf", "4a", 0, 0, 0], ["Co", "4c", 0.25, 0.25, 0.25], ["Ni", "4d", 0.75, 0.75, 0.75], ["Sn", "4b", 0.5, 0.5, 0.5]], "relaxed_in": "r²SCAN", "before_relaxation": {"source": "a calculated one from the Open Quantum Materials Database", "space_group": "F-43m", "cell": {"a": 6.244}, "sites": [["Hf", "4a", 0, 0, 0], ["Co", "4c", 0.25, 0.25, 0.25], ["Ni", "4d", 0.75, 0.75, 0.75], ["Sn", "4b", 0.5, 0.5, 0.5]]}}, "values": {"formation_energy_eV_per_atom": -0.38, "energy_above_hull_meV_per_atom": 131, "cohesive_energy_eV_per_atom": 5.13, "band_gap_eV": 0.0, "states_at_fermi_level_per_eV_per_atom": 0.4, "unenhanced_sommerfeld_coefficient_mJ_per_K2_per_mol_of_atoms": 0.95, "density_g_per_cm3": 11.32, "volume_Å3_per_atom": 15.21, "magnetic_order": "antiferromagnetic", "kind_of_order_is_decided_in_this_method": true, "net_moment_μB_per_formula_unit": 0.0, "formation_energy_with_spin_orbit_eV_per_atom": -0.379, "band_gap_with_spin_orbit_eV": 0.0, "states_at_fermi_level_with_spin_orbit_per_eV_per_atom": 0.4, "dimensions_of_bonding": 3, "is_polar": false, "nearest_neighbours_Å": {"Co–Sn": 2.7, "Hf–Co": 2.7, "Hf–Ni": 2.7}, "neighbours": {"Hf": "4 Co at 2.70 Å, 4 Ni at 2.70 Å and 6 Sn at 3.12 Å", "Co": "4 Sn at 2.70 Å, 4 Hf at 2.70 Å and 6 Ni at 3.12 Å", "Ni": "4 Hf at 2.70 Å, 4 Sn at 2.70 Å and 6 Co at 3.12 Å", "Sn": "4 Co at 2.70 Å, 4 Ni at 2.70 Å and 6 Hf at 3.12 Å"}, "lowest_mixture_of_other_formulas": [{"formula": "HfNiSn", "space_group": "F-43m", "share_of_atoms": 0.75, "formation_energy_eV_per_atom": -0.681, "structure_is_from": "the Materials Project"}, {"formula": "Co", "share_of_atoms": 0.25}], "energy_above_that_mixture_meV_per_atom": 131}, "notes_on_the_results": {"notes": ["The formation energy is relative to hcp Hf, ferromagnetic fcc Co (lower in r²SCAN than its usual form), ferromagnetic fcc Ni and grey Sn.", "In its magnetic order, a distortion strains the crystal by up to 0.3% and shifts atoms by up to 0.02 Å, which is averaged out in the structure that is given."]}, "run_times": {"relaxation_and_ground_state": ["The learned potential PET-OMat, first guess at the structure, which DFT may not use (4 atoms): 8 s on 4 vCPUs (AMD EPYC).", "r²SCAN single point, 7 runs: from 6 s (4 atoms, 8×8×8 k-mesh, light settings) to 44 s (16 atoms, 128 k-points, spin-polarised, light settings) on 4 vCPUs (AMD EPYC), summing to 2.0 min.", "r²SCAN single point (8 atoms, 864 k-points, spin-polarised): 19 s on 16 vCPUs (AMD EPYC).", "r²SCAN relaxation (4 atoms, 9×9×9 k-mesh, spin-polarised, 5 steps): 13 s on 4 vCPUs (AMD EPYC).", "r²SCAN relaxation, 2 runs (spin-polarised): 13 s (4 atoms, 15×15×15 k-mesh, 4 steps) and 16 s (8 atoms, 338 k-points, 5 steps) on 16 vCPUs (AMD EPYC).", "r²SCAN single point with band energies (8 atoms, 864 k-points, bands at 180 k-points, spin-polarised): 25 s on 16 vCPUs (AMD EPYC).", "r²SCAN single point with density of states (8 atoms, 196 k-points, 1,568-point k-mesh for the density of states, spin-polarised): 19 s on 16 vCPUs (AMD EPYC).", "r²SCAN+SOC single point with density of states (8 atoms, 196 k-points, 1,568-point k-mesh for the density of states): 77 s on 16 vCPUs (AMD EPYC).", "Together these used 54 vCPU-minutes."]}}